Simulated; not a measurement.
{"formula": "Mg6Pt5Cu", "space_group": "P2/m", "property": "relaxed structure and formation energy", "method": {"name": "r²SCAN", "program": "our DFT code", "known_error": "On alloys and other crystals with few anions or none in our tests, it missed measured formation enthalpies by 0.05 eV per atom and volumes by 1.5% on average. Its competing phases and elements may have used any of our builds. Put on one zero, their energies agreed within 0.13 meV per atom in nine of ten, but about one magnetic run in fifty ended in another state."}, "notes": ["A learned potential took the relaxation's first steps, and DFT finished it. No distortion of lower symmetry was looked for, except any that an order of spins or orbitals brings, so the crystal may be unstable against one.", "The values with spin–orbit coupling rest on a further run, with no atom moved. All the others leave it out. In our tests on six compounds, our DFT code and VASP differed by 0.01 eV per atom on average in the coupling's effect on the formation energy.", "The hull is built from a list of measured and predicted phases of these elements, in the same method. Most of those were relaxed by a learned potential and then loosely by DFT, which in a few left the potential's cell as it was.", "In our tests the cohesive energies of 22 transition metals missed by 0.4 eV per atom on average, and a compound carries its elements' errors in proportion.", "The states at the Fermi level are averaged over about 0.1 eV.", "A label such as Mg1 counts that element's sites, in the structure's order.", "The formation energy is relative to hcp Mg, fcc Pt and fcc Cu.", "Our list of phases has no other structure of this formula, so none was compared."], "structure": {"cell": {"a": 4.598, "b": 5.917, "c": 6.888, "beta": 99.05}, "sites": [["Mg", "2i", 0, 0.2478, 0], ["Mg", "4o", 0.3203, 0.2492, 0.6612], ["Pt", "1d", 0.5, 0, 0], ["Pt", "2m", 0.1757, 0, 0.3291], ["Pt", "2n", 0.178, 0.5, 0.3227], ["Cu", "1e", 0.5, 0.5, 0]], "relaxed_in": "r²SCAN", "before_relaxation": {"source": "a calculated one from the Alexandria database", "space_group": "P2/m", "cell": {"a": 4.661, "b": 5.948, "c": 6.955, "beta": 98.81}, "sites": [["Mg", "2i", 0, 0.2477, 0], ["Mg", "4o", 0.3212, 0.2489, 0.6619], ["Pt", "1d", 0.5, 0, 0], ["Pt", "2m", 0.175, 0, 0.3296], ["Pt", "2n", 0.1783, 0.5, 0.3233], ["Cu", "1e", 0.5, 0.5, 0]]}}, "values": {"formation_energy_eV_per_atom": -0.781, "energy_above_hull_meV_per_atom": 16, "cohesive_energy_eV_per_atom": 4.33, "band_gap_eV": 0.0, "states_at_fermi_level_per_eV_per_atom": 0.22, "unenhanced_sommerfeld_coefficient_mJ_per_K2_per_mol_of_atoms": 0.53, "density_g_per_cm3": 10.63, "volume_Å3_per_atom": 15.42, "magnetic_order": "none", "formation_energy_with_spin_orbit_eV_per_atom": -0.75, "band_gap_with_spin_orbit_eV": 0.0, "states_at_fermi_level_with_spin_orbit_per_eV_per_atom": 0.22, "dimensions_of_bonding": 3, "is_polar": false, "nearest_neighbours_Å": {"Mg–Pt": 2.7, "Mg–Cu": 2.74}, "neighbours": {"Mg1": "6 Pt (2 at 2.70, 2 at 2.71 and 2 at 2.73 Å), 2 Cu at 2.74 Å and 4 Mg (1 at 2.93, 2 at 2.95 and 1 at 2.98 Å) [cuboctahedron]", "Mg2": "7 Pt at 2.72 to 2.77 Å, 1 Cu at 2.78 Å and 4 Mg (2 at 2.95 and 2 at 2.97 Å)", "Pt1": "8 Mg (4 at 2.73 and 4 at 2.77 Å), 2 Pt at 2.90 Å and 2 Cu at 2.96 Å [cuboctahedron]", "Pt2": "8 Mg at 2.71 to 2.74 Å and 4 Pt (1 at 2.90, 2 at 2.96 and 1 at 3.06 Å)", "Pt3": "8 Mg (2 at 2.70, 2 at 2.73 and 4 at 2.75 Å), 1 Cu at 2.86 Å and 3 Pt (2 at 2.96 and 1 at 3.15 Å)", "Cu": "8 Mg (4 at 2.74 and 4 at 2.78 Å) and 4 Pt (2 at 2.86 and 2 at 2.96 Å) [cuboctahedron]"}, "lowest_mixture_of_other_formulas": [{"formula": "MgPt", "space_group": "P4/mmm", "share_of_atoms": 0.556, "formation_energy_eV_per_atom": -0.912, "structure_is_by_analogy": true}, {"formula": "Mg3Pt2", "space_group": "C2/c", "share_of_atoms": 0.278, "formation_energy_eV_per_atom": -0.82, "structure_is_from": "our own calculations"}, {"formula": "Mg2PtCu3", "space_group": "R-3m", "share_of_atoms": 0.167, "formation_energy_eV_per_atom": -0.379, "structure_is_by_analogy": true}], "energy_above_that_mixture_meV_per_atom": 16}, "notes_on_the_results": {"notes": ["The relaxed crystal is itself among the listed phases, one from Alexandria.", "No lower state came from starting with parallel spins."]}, "run_times": {"relaxation_and_ground_state": ["The learned potential PET-MAD, first guess at the structure, which DFT may not use (12 atoms): 9 s on 4 vCPUs (Intel Xeon).", "Our DFT code, r²SCAN single point, 5 runs (12 atoms): from 10 s (180 k-points, light settings) to 42 s (490 k-points) on 4 vCPUs, summing to 2.0 min.", "Our DFT code, r²SCAN relaxation, 2 runs (12 atoms): 51 s (490 k-points, 5 steps) and 52 s (224 k-points, 6 steps) on 4 vCPUs.", "Our DFT code, r²SCAN single point with band energies (12 atoms, 270 k-points, bands at 348 k-points): 38 s on 4 vCPUs (Intel Xeon 6975P-C).", "Our DFT code, r²SCAN single point with density of states (12 atoms, 112 k-points, 896-point k-mesh for the density of states): 18 s on 4 vCPUs (Intel Xeon 6975P-C).", "Our DFT code, r²SCAN+SOC single point with density of states (12 atoms, 112 k-points, 896-point k-mesh for the density of states): 5 s on one H100 GPU.", "Together these used 19 vCPU-minutes and 5 s of an H100."]}}